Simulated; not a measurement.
{"formula": "HgN2F2", "space_group": "C2/m", "property": "electric field gradients and quadrupole couplings", "method": {"name": "r²SCAN+rVV10", "program": "dft", "known_error": "These runs use's own PAW data, which differ from the ground state's."}, "notes": ["The gradients are for atoms at rest. Vzz is the tensor's principal value of largest size. A coupling is the size of eQVzz/h, for the isotope's tabulated quadrupole moment Q (Stone, IAEA, INDC(NDS)-0833, 2021).", "Spin–orbit coupling is left out, which can move the gradients at and beside Hg. In our tests it moved some heavy elements' by next to nothing, and Bi's in Bi₂Se₃ by over half.", "We haven't compared a gradient at Hg with measurement, so the known error doesn't cover it.", "The remaining notes are on the crystal's structure and ground state.", "The gap in r²SCAN+rVV10 is typically 20 to 30% too narrow, by our tests.", "With spin–orbit coupling a gap in r²SCAN+rVV10 is usually too narrow, so it needn't be nearer the real one than the gap without."], "values": {"sites": {"Hg": {"Vzz_1e21_V_per_m2": 21.5, "asymmetry": 0.07, "Vzz_axis": "at 67° to its shortest bond (to F)", "isotope": "201Hg", "quadrupole_coupling_size_MHz": 202, "highest_NQR_line_MHz": 101}, "N": {"Vzz_1e21_V_per_m2": -11.5, "asymmetry": 0.01, "isotope": "14N", "quadrupole_coupling_size_MHz": 5.66, "highest_NQR_line_MHz": 4.27}, "F": {"Vzz_1e21_V_per_m2": -4.9, "asymmetry": 0.07}}}, "structure": {"cell": {"a": 6.349, "b": 3.65, "c": 7.223, "beta": 96.71}, "sites": [["Hg", "2a", 0, 0, 0], ["N", "4i", 0.0295, 0, 0.4319], ["F", "4i", 0.3169, 0, 0.8671]], "relaxed_in": "r²SCAN+rVV10", "starting_structure": "a calculated one from the Alexandria database"}, "ground_state": {"method": "r²SCAN+rVV10", "program": "dft", "energy_above_hull_meV_per_atom": 73, "magnetic_order": "none"}, "run_times": {"this_property": ["r²SCAN+rVV10 single point with electric field gradients (5 atoms, 500 k-points): 17 s on 4 vCPUs (Intel Xeon)."]}}